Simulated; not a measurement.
{"formula": "ZnMoO4·H2O", "space_group": "C2/c", "property": "orbital make-up of the electronic states", "method": {"name": "r²SCAN, with Löwdin's projections of the states", "program": "our DFT code", "known_error": "In our tests on 61 crystals, our DFT code and VASP agreed within 0.05 eV on a centre and 1 point on a share nine times in ten, but another choice of orbitals often changes a share by 10 to 60% of itself, and typically moves a centre by 0.1 eV, or by 0.3 for an early metal's d and 0.7 for a metal's p."}, "notes": ["Our DFT code projects the states on free atoms' orbitals, made orthogonal by Löwdin's method, and our own script averages over energy, so counts and shares are approximate.", "A shell's centre is the mean energy of the middle 80% of its filled states, over all its element's atoms, and its marks are the means around their 10% and 90% points. Its count includes its share of the bonds, so a formally empty shell has one too.", "What a shell has below the lowest energy that is counted, as in the 2s bands of N, O and F, is left out, so its count can be short.", "In our tests against measurement (in arXiv:1505.05245 and arXiv:2007.11150), r²SCAN put the d states of Zn and Cd 1.6 to 3.2 eV too high.", "Energies are from the valence-band top, and states are counted down to −12 eV, or −17 for Zn 3d. A shell may have gaps between its marks, so its centre is a mean and needn't be a level. Weight in a distant band can pull a mark far out, and the centre too.", "The shares of the highest filled and the lowest empty state are means over any states that are degenerate with them. Those within 0.3 eV can differ, since a flatter band nearby can outweigh that state.", "The rest of the states lies in shells that aren't named, such as most elements' outer s, or in no orbital, as between the atoms. Most metals' empty p shells aren't projected on, so their neighbours' counts and shares take in part of that weight.", "The remaining notes are on the crystal's structure and ground state.", "In a wide-gap oxide of Ti, V, Nb, Ta, Mo or W, the gap in r²SCAN is typically 0 to 15% below the measured edge of absorption, by our tests."], "values": {"filled_shells": {"Zn 3d": {"electrons_per_atom": 9.9, "centre_eV": -3.95, "lower_mark_eV": -5.1, "upper_mark_eV": -1.7}, "Mo 4d": {"electrons_per_atom": 3.4, "centre_eV": -3.8, "lower_mark_eV": -5.3, "upper_mark_eV": -2.4}, "O 2p": {"electrons_per_atom": 4.9, "centre_eV": -2.6, "lower_mark_eV": -5.8, "upper_mark_eV": -0.6}, "H 1s": {"electrons_per_atom": 0.3, "centre_eV": -7.18, "lower_mark_eV": -7.7, "upper_mark_eV": -4.1}}, "shares_within_0.3_eV_of_the_valence_band_top_percent": {"O 2p": 76, "Zn 3d": 20, "Mo 4d": 1, "the rest": 3}, "shares_within_0.3_eV_of_the_conduction_band_bottom_percent": {"Mo 4d": 56, "O 2p": 24, "H 1s": 2, "the rest": 18}, "shares_of_the_highest_filled_state_percent": {"O 2p": 75, "Zn 3d": 21, "Mo 4d": 1, "the rest": 3}, "shares_of_the_lowest_empty_state_percent": {"Mo 4d": 55, "O 2p": 19, "H 1s": 2, "the rest": 23}}, "structure": {"cell": {"a": 7.157, "b": 8.544, "c": 8.022, "beta": 118.54}, "sites": [["Zn", "4a", 0, 0, 0], ["Mo", "4e", 0, 0.3195, 0.25], ["O", "4e", 0, 0.8725, 0.25], ["O", "8f", 0.1212, 0.2034, 0.1449], ["O", "8f", 0.2014, 0.4356, 0.4254], ["H", "8f", 0.1243, 0.1973, 0.8036]], "relaxed_in": "r²SCAN", "starting_structure": "a calculated one from the Open Quantum Materials Database"}, "ground_state": {"method": "r²SCAN", "program": "our DFT code", "energy_above_hull_meV_per_atom": 9, "magnetic_order": "none"}, "run_times": {"this_property": ["Our DFT code, r²SCAN single point with density of states (18 atoms, 100 k-points, 968-point k-mesh for the density of states): 56 s on 16 vCPUs (Intel Xeon)."]}}